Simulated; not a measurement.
{"formula": "YPd6Cu", "space_group": "P4/mmm", "property": "orbital make-up of the electronic states", "method": {"name": "r²SCAN, with Löwdin's projections of the states", "program": "our DFT code", "known_error": "In our tests on 61 crystals, our DFT code and VASP agreed within 0.05 eV on a centre and 1 point on a share nine times in ten, but another choice of orbitals often changes a share by 10 to 60% of itself, and typically moves a centre by 0.1 eV, or by 0.3 for an early metal's d and 0.7 for a metal's p."}, "notes": ["Our DFT code projects the states on free atoms' orbitals, made orthogonal by Löwdin's method, and our own script averages over energy, so counts and shares are approximate.", "A shell's centre is the mean energy of the middle 80% of its filled states, over all its element's atoms, and its marks are the means around their 10% and 90% points. Its count includes its share of the bonds, so a formally empty shell has one too.", "Energies are from the Fermi level, and states are counted down to −12 eV, or −17 for Y 4d. A shell may have gaps between its marks, so its centre is a mean and needn't be a level. Weight in a distant band can pull a mark far out, and the centre too.", "Densities of states are of both spins, and are converged to about 5%, except beside narrow peaks and in dips. Those at the Fermi level are averaged over about 0.1 eV, so beside a steep edge they take in its tail.", "The rest of the states lies in shells that aren't named, such as most elements' outer s, or in no orbital, as between the atoms. Most metals' empty p shells aren't projected on, so their neighbours' counts and shares take in part of that weight.", "The d shell of Y is wide enough to take in part of the neighbours' states, so its weight in the filled states and at the Fermi level can be too high."], "values": {"filled_shells": {"Y 4d": {"electrons_per_atom": 1.9, "centre_eV": -2.87, "lower_mark_eV": -4.5, "upper_mark_eV": -0.8}, "Pd 4d": {"electrons_per_atom": 9.3, "centre_eV": -2.55, "lower_mark_eV": -4.3, "upper_mark_eV": -0.7}, "Cu 3d": {"electrons_per_atom": 9.8, "centre_eV": -1.97, "lower_mark_eV": -3.6, "upper_mark_eV": -0.8}}, "states_at_the_fermi_level_per_eV_per_atom": 0.89, "mean_states_per_eV_per_atom_in_ranges_from_the_fermi_level": {"−1.5 to 0 eV": 1.59, "−0.3 to 0 eV": 1.08, "0 to 0.3 eV": 0.61, "0 to 1.5 eV": 0.29}, "shares_at_the_fermi_level_percent": {"Pd 4d": 79, "Y 4d": 4, "Cu 3d": 3, "the rest": 13}, "states_at_the_fermi_level_per_eV_per_atom_of_its_element": {"Y 4d": 0.3, "Pd 4d": 0.94, "Cu 3d": 0.25}}, "structure": {"cell": {"a": 4, "c": 7.862}, "sites": [["Y", "1a", 0, 0, 0], ["Pd", "1c", 0.5, 0.5, 0], ["Pd", "1d", 0.5, 0.5, 0.5], ["Pd", "4i", 0, 0.5, 0.267], ["Cu", "1b", 0, 0, 0.5]], "relaxed_in": "r²SCAN", "starting_structure": "a calculated one from the Alexandria database"}, "ground_state": {"method": "r²SCAN", "program": "our DFT code", "energy_above_hull_meV_per_atom": 38, "magnetic_order": "none"}, "notes_on_the_results": {"notes": ["Within 1.5 eV of the Fermi level the density of states, per eV and atom and averaged over about 0.1 eV, is highest (2.69) at the lower end of that range. Within 1.5 eV of the Fermi level it is lowest (0.084) at +1.45 eV."]}, "run_times": {"this_property": ["Our DFT code, r²SCAN single point with density of states (8 atoms, 405 k-points, 2,601-point k-mesh for the density of states): 15 s on 16 vCPUs (AMD EPYC)."]}}